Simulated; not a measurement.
{"formula": "Fe3Ni", "space_group": "Immm", "property": "electric field gradients and quadrupole couplings", "method": {"name": "r²SCAN", "program": "our DFT code", "known_error": "In our tests on 74 crystals, none a known magnet or with a U, 83 quadrupole couplings lay typically 10% from the measured ones, but small ones can be far off, and in four salts with nearly degenerate d orbitals Fe's Mössbauer splittings were mostly 1.6 to 3 times too large."}, "notes": ["The gradients are for atoms at rest. Vzz is the tensor's principal value of largest size. A coupling is the size of eQVzz/h, for the isotope's tabulated quadrupole moment Q (Stone, IAEA, INDC(NDS)-0833, 2021). A site's number counts its element's sites in the structure's order.", "The gradient at Ni is less sure than the known error says. In our repeats of gradients over 0.3 × 10²¹ V/m² that passed our other checks, our DFT code's and VASP's sizes differed by over a quarter at 17 of 48 sites of Ni and 12 of 44 of Ir, against 4% of all others.", "The gradients are those of the magnetic state, whose order, uneven filling of the orbitals or slight distortion can give a site a gradient or an asymmetry that the structure's symmetry forbids. Where it makes a site's atoms differ, the largest is given. An NQR line leaves out the hyperfine field of that order, which would split it.", "The remaining notes are on the crystal's structure and ground state.", "r²SCAN puts the magnetic metals Cr, Fe and Co too low in energy beside many of their compounds, so one that has been made can seem unstable, most of all where that element is among its competing phases.", "r²SCAN can give a metal moments that are too large, or that the real one lacks, and can choose the wrong order."], "caution": "Some of these results are doubtful; see the notes after them.", "values": {"sites": {"Fe1": {"Vzz_1e21_V_per_m2": 5.01, "asymmetry": 0.71}, "Fe2": {"Vzz_1e21_V_per_m2": 2.74, "asymmetry": 0.12}, "Ni": {"Vzz_1e21_V_per_m2": 0.81, "asymmetry": 0.64, "Vzz_axis": "along a", "isotope": "61Ni", "quadrupole_coupling_size_MHz": 3.17, "highest_NQR_line_MHz": 1.69}}}, "structure": {"cell": {"a": 2.894, "b": 3.997, "c": 8.012}, "sites": [["Fe", "2a", 0, 0, 0], ["Fe", "4j", 0.5, 0, 0.2491], ["Ni", "2c", 0.5, 0.5, 0]], "relaxed_in": "r²SCAN", "starting_structure": "a calculated one from the Alexandria database"}, "ground_state": {"method": "r²SCAN", "program": "our DFT code", "energy_above_hull_meV_per_atom": 30, "magnetic_order": "ferromagnetic"}, "notes_on_the_results": {"notes": ["By Löwdin's projections, Ni's d orbitals hold 8.75 electrons, and dxy + dx²−y² − (dxz + dyz)/2 − dz² is −0.04, with z along the axis of Vzz. These counts move charge from anions to cations, so they compare only between sites with like neighbours, and to about 0.03 electron. A positive imbalance makes Vzz more positive, but uneven p orbitals, which aren't counted, often outweigh it.", "At Fe1 and Fe2, a coarser mesh of k-points may change the gradient by up to a quarter, or by 0.04 × 10²¹ V/m² where it is small.", "The remaining notes are on the crystal's structure and ground state.", "The crystal's relaxation moved far from the starting structure.", "The crystal's relaxation began in space group C2/m with 4 atoms in the primitive cell, and ended within 0.03 Å of the higher symmetry of space group Immm."]}, "run_times": {"this_property": ["Our DFT code, r²SCAN single point with electric field gradients, 2 runs (4 atoms, spin-polarised): 82 s (9,000 k-points) and 3.4 min (21,952 k-points) on 16 vCPUs (Intel Xeon).", "Our DFT code, r²SCAN single point (4 atoms, 5,184 k-points, spin-polarised): 56 s on 16 vCPUs (Intel Xeon).", "Together these used 91 vCPU-minutes."]}}